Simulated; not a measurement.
{"material": "amorphous Si₂₀S₅₃Te₂₇", "nominal_atomic_percent": {"S": 53.0, "Si": 20.0, "Te": 27.0}, "how_its_cells_were_made": "A learned potential (a NEP) cooled 6 melts of about 100 atoms (starting temperature 1200 K) at 0.7 K/ps, under 0.3 GPa, and another, PET-MAD, annealed them. VASP, in r²SCAN+rVV10 without spin, then relaxed each glass's atoms and volume at 0 K. The melts were cooled under a load, which was chosen to bring six trial glasses near their measured densities. So fast a quench leaves more disorder than a real glass has, and the composition may really crystallise or unmix.", "cell": "Number 2 of 6. One cell's values scatter about the glass's.", "atoms_in_the_cell": {"S": 53, "Si": 20, "Te": 27}, "structure": {"method": "A learned potential's quench, last relaxed in r²SCAN+rVV10 by our DFT code.", "cubic_cell_side_angstrom": 14.379, "positions_angstrom": {"S": [[2.34, 10.19, 9.83], [9.25, 7.72, 14.13], [6.03, 0.66, 12.86], [6.72, 1.41, 4.06], [1.09, 3.07, 8.29], [3.45, 13.18, 11.49], [12.11, 6.31, 5.03], [10.76, 5.12, 2.12], [2.36, 8.33, 1.47], [12.27, 13.77, 8.19], [2.77, 6.06, 9.19], [5.28, 4.33, 12.46], [1.17, 10.71, 12.81], [13.87, 3.84, 3.14], [9.1, 11.26, 0.35], [13.5, 6.8, 1.54], [12.62, 10.38, 9.26], [12.35, 1.75, 10.75], [0.36, 13.2, 10.38], [5.89, 12.56, 2.76], [11.44, 12.75, 11.4], [3.39, 14.23, 3.95], [11.96, 5.79, 12.96], [6.02, 13.47, 6.23], [14.28, 10.22, 2.37], [7.28, 2.22, 7.57], [3.04, 10.72, 4.02], [6.57, 5.59, 9.55], [10.83, 2.82, 7.64], [7.42, 7.29, 8.91], [11.96, 9.43, 13.55], [9.26, 0.41, 9.73], [2.59, 14.32, 7.87], [0.98, 7.58, 4.46], [2.77, 12.02, 1.07], [0.14, 7.71, 11.05], [1.46, 4.43, 11.65], [0.19, 0.78, 1.38], [9.92, 13.47, 3.04], [12.5, 9.65, 5.6], [14.3, 7.82, 7.57], [11.74, 12.58, 3.24], [4.03, 2.77, 6.27], [10.97, 9.28, 2.46], [7.5, 5.31, 3.71], [12.7, 5.0, 9.55], [9.75, 4.25, 10.6], [3.13, 7.69, 12.27], [0.46, 11.57, 7.24], [12.51, 13.13, 5.05], [10.54, 7.71, 10.76], [9.38, 0.18, 6.14], [3.97, 2.68, 9.75]], "Si": [[11.26, 5.73, 10.95], [13.55, 7.79, 5.57], [12.62, 5.57, 3.07], [13.61, 12.24, 8.86], [2.96, 2.04, 7.96], [2.33, 4.05, 9.73], [1.83, 11.84, 11.08], [10.96, 7.69, 12.87], [7.34, 0.76, 6.01], [11.41, 3.29, 9.65], [2.02, 10.33, 2.16], [1.68, 9.09, 11.55], [10.24, 9.48, 0.49], [11.37, 14.31, 10.07], [13.59, 9.84, 7.44], [3.76, 12.39, 2.92], [1.86, 6.44, 11.08], [5.49, 14.06, 4.24], [0.47, 8.15, 2.47], [9.25, 1.41, 7.87]], "Te": [[4.33, 13.35, 9.22], [3.56, 4.48, 2.73], [7.55, 6.47, 5.9], [11.31, 14.16, 13.73], [14.25, 0.46, 4.95], [5.8, 6.47, 0.54], [8.99, 8.51, 3.71], [9.41, 10.34, 7.45], [9.42, 3.92, 3.78], [7.91, 0.77, 0.48], [9.04, 2.83, 13.43], [5.77, 10.5, 12.91], [6.71, 6.24, 12.14], [13.86, 13.31, 0.05], [8.49, 11.16, 12.38], [4.8, 6.51, 6.21], [5.98, 9.18, 0.89], [1.26, 2.37, 14.25], [7.42, 11.14, 9.12], [12.85, 2.78, 5.13], [2.11, 3.53, 4.84], [8.31, 10.83, 4.95], [5.61, 8.97, 9.47], [10.55, 1.14, 1.81], [3.76, 2.43, 0.9], [4.55, 9.11, 6.82], [6.83, 2.51, 11.73]]}}, "density": {"method": "The volume that VASP's r²SCAN+rVV10 gave after the learned potential's quench.", "known_error": "It was about 4% under the measured density in 32 chalcogenide glasses and films.", "g_per_cm3": 3.19}, "thermal_conductivity": {"method": "Calculated by the harmonic theory of Allen and Feldman, in r²SCAN+rVV10 without spin, by our plane-wave PAW DFT code. That relaxed the cell's atoms again at its volume, to 0.003 eV/Å, and found its force constants by perturbation theory, at 300 eV and Γ. They were interpolated to 4×4×4 wavevectors, with the long-ranged forces of the Born charges. A mode's diffusivity sums its couplings to the others by the heat flux, and we gave that sum's delta function a Gaussian's standard deviation of 0.57 meV, which is four spacings of the lower half of the modes. The modes have Bose–Einstein statistics, and the structure is frozen at every temperature. Anharmonicity, the long free paths of sound waves, any electrons' heat and a film's interfaces are left out.", "known_error": "It usually reads low, and it failed its check on changes. For about 35 chalcogenide glasses and films at room temperature, it gave a median of about 0.75 of the measured value, and 0.6 to 1.15 for eight in ten. Most bulk selenides read about 0.7, as did Ge₂Sb₂Te₅, the best-measured film, while one laboratory's films and two Te-rich glasses mostly read high. It followed the changes among bulk Ge–Ga–Se glasses, but among like tellurides it did worse than assuming none. Other temperatures are unchecked, and many such glasses soften or crystallise below 600 K.", "cautions": ["Some of these results are doubtful; see the notes after them."], "at_300_k_w_per_m_k": 0.169, "along_x_y_and_z_at_300_k_w_per_m_k": [0.156, 0.205, 0.145], "by_temperature_w_per_m_k": {"100 K": 0.134, "150 K": 0.149, "200 K": 0.158, "250 K": 0.165, "300 K": 0.169, "400 K": 0.173, "500 K": 0.176, "600 K": 0.177}, "notes_on_the_results": {"cautions": ["In this cell, some interpolated modes away from Γ are imaginary, and are left out.", "In this cell, halving or doubling the Gaussian changes the value at 300 K by 12%."]}}, "dielectric_response": {"method": "Perturbation theory in r²SCAN+rVV10 by our DFT code, on one shifted k-point, with the ions' part from the harmonic modes at Γ. One soft mode can dominate that part in a cell.", "known_error": "These weren't checked against measurements, and defect levels in a quenched cell's gap can inflate them. In 99 chalcogenide cells the electronic constant was a median 6% above that of a method in VASP, and the static one 9%.", "electronic_dielectric_constant": 5.9, "static_dielectric_constant": 9.45, "mean_born_charges_e": {"S": -1.23, "Si": 2.54, "Te": 0.53}}, "run_times": ["r²SCAN+rVV10 relaxation, perturbation theory with a field and Allen–Feldman sums in our DFT code (100 atoms): 737 s on 16 vCPUs (AMD EPYC)."]}